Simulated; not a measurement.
{"formula": "KBaB5O9", "space_group": "P2_1/c", "property": "an insulator's quasiparticle gap, with spin–orbit coupling", "method": {"name": "G₀W₀ with spin–orbit coupling, starting from the crystal as relaxed in r²SCAN", "program": "dft", "run_in": "G₀W₀ with spin–orbit coupling", "as_run": ["G₀W₀ from r²SCAN, by the DFT code, on the structure that r²SCAN relaxed in the DFT code, with the screening's full dependence on frequency and without phonons. Each band edge is then moved as spin–orbit coupling moves it in r²SCAN."], "by_quantity": ["band gap, least direct gap: G₀W₀ from r²SCAN, plus r²SCAN's shift by spin–orbit coupling"], "in_general": "One step of many-body perturbation theory corrects the band edges, usually r²SCAN's. With elements beyond Ni, each then moves as spin–orbit coupling moves it in r²SCAN. Excitons and phonons are left out. On 23 heavy-atom crystals it missed measured gaps by 0.2 eV on average and 0.9 at worst, mostly too wide. Beyond those, CsF's was 0.8 too narrow. Copper's filled d levels make gaps about 1 eV too narrow, probably partly because our basis is incomplete. The DFT code calculates the quasiparticle levels, and r²SCAN's with and without the coupling. Our own scripts extrapolate the first in plane waves and k-points, interpolate them onto the crystal's denser bands, and add the coupling's effect.", "caveats": ["Leaving out phonons usually makes such a gap too wide, but G₀W₀ itself can fall short here, and the two errors then partly cancel: against measured gaps with the phonons' narrowing removed, G₀W₀ from r²SCAN was 0.3 eV too narrow in MgO and 0.9 in LiF.", "No parameter was fitted to measurement, but r²SCAN is G₀W₀'s usual start here because it came nearest to measured gaps in tests, which may have included this crystal."]}, "notes": ["G₀W₀ from r²SCAN, by the DFT code, on the structure that r²SCAN relaxed in the DFT code, with the screening's full dependence on frequency and without phonons. Each band edge is then moved as spin–orbit coupling moves it in r²SCAN.", "Leaving out phonons usually makes such a gap too wide, but G₀W₀ itself can fall short here, and the two errors then partly cancel: against measured gaps with the phonons' narrowing removed, G₀W₀ from r²SCAN was 0.3 eV too narrow in MgO and 0.9 in LiF."], "values": {"band_gap_by_G₀W₀_plus_r²SCAN's_shift_by_spin–orbit_coupling_in_eV": 8.21, "least_direct_gap_by_G₀W₀_plus_r²SCAN's_shift_by_spin–orbit_coupling_in_eV": 8.24, "excess_of_the_least_direct_gap_over_the_band_gap_by_G₀W₀_plus_r²SCAN's_shift_by_spin–orbit_coupling_in_eV": 0.03}, "structure": {"cell": {"a": 6.69, "b": 14.509, "c": 8.482, "beta": 104.49}, "sites": [["K", "4e", 0.0335, 0.0856, 0.3411], ["Ba", "4e", 0.4079, 0.7273, 0.4442], ["B", "4e", 0.0457, 0.1537, 0.8599], ["B", "4e", 0.0847, 0.2443, 0.6185], ["B", "4e", 0.2968, 0.5617, 0.729], ["B", "4e", 0.3313, 0.1155, 0.7288], ["B", "4e", 0.42, 0.548, 0.1739], ["O", "4e", 0.0078, 0.1848, 0.0156], ["O", "4e", 0.0147, 0.7305, 0.7604], ["O", "4e", 0.0912, 0.5744, 0.6964], ["O", "4e", 0.2456, 0.1891, 0.6038], ["O", "4e", 0.2595, 0.1299, 0.8733], ["O", "4e", 0.2828, 0.0256, 0.6529], ["O", "4e", 0.361, 0.6356, 0.1486], ["O", "4e", 0.3691, 0.0264, 0.2698], ["O", "4e", 0.4372, 0.6313, 0.7273]], "relaxed_in": "r²SCAN", "starting_structure": "a measured one from the Crystallography Open Database"}, "notes_on_the_results": {"notes": ["Band gap in G₀W₀, with spin–orbit coupling: 8.21 eV, indirect, from the zone-boundary point k = (0.5, 0, 0) to Γ. The least direct gap is 8.24 eV, at Γ. Other k-points, in another valley or along a flat band, lie so near an edge in energy that whether the gap is direct is too close to tell. Taken at face value, the valence band is 0.01 eV lower at the zone-boundary point k = (0, 0, 0.5) than at the zone-boundary point k = (0.5, 0, 0). Here k is in the reciprocal axes of the conventional cell. Without the coupling the band gap is 8.21 eV. The steps and the error that follow are of that gap.", "In r²SCAN, G₀W₀'s two edge states lie 5.63 eV apart. With bare exact exchange in place of r²SCAN's exchange and correlation they would lie 14.9 eV apart, so screening takes back 6.7 eV. The quasiparticles' weights Z are 0.80 at the top and 0.88 at the bottom.", "Convergence: 8 k-points, with the screening and the empty bands cut off at 100 eV, give an unconverged 7.54 eV. Extrapolating the mesh, from 4 and 8 points, changes that by 0.00 eV. Extrapolating the basis, by runs with harder PAW files and cutoffs of up to 260 eV on a coarser mesh, and by a remainder that is fitted to higher cutoffs in small cells, changes it by +0.67 eV. The numerical error is about ±0.11 eV, mostly from the basis."], "on_the_method": {"caveats": ["The numerical error is about ±0.11 eV, mostly from the basis."], "uncertainty_of_the_calculation": {"band gap": "0.11 eV"}}}, "run_times": {"this_calculation": ["G₀W₀@r²SCAN quasiparticle energies with their ground state, 3 runs (64 atoms): from 65 s (2 k-points, 1,986 bands, 100 eV screening cutoff) to 2.6 min (2 k-points, 2,124 bands, 105 eV screening cutoff) on 16 vCPUs, summing to 4.9 min.", "G₀W₀@r²SCAN quasiparticle energies with their ground state, 3 runs (64 atoms): from 2.6 min (8 k-points, 1,986 bands, 100 eV screening cutoff) to 21 min (2 k-points, 7,765 bands, 260 eV screening cutoff) on 60 vCPUs (Intel Xeon), summing to 28 min.", "r²SCAN single point with band energies, 2 runs (64 atoms, 12 k-points, bands at 2 k-points): 9 to 35 s each on 16 vCPUs.", "r²SCAN+SOC single point with band energies (64 atoms, 12 k-points, with a search for the band edges over many further k-points): 89 s on 16 vCPUs (AMD EPYC).", "Together these used 30 vCPU-hours."]}}